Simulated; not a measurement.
{"formula": "Sr2CoHfO6", "space_group": "P4/mmm", "property": "orbital make-up of the electronic states", "method": {"name": "r²SCAN+U (U = 2.3 eV on Co), with Löwdin's projections of the states", "program": "our DFT code", "known_error": "In our tests on eleven compounds of Cr to Ni, VASP's U, which acts on other orbitals than our DFT code's, gave the d states 1 to 9 points more of the valence edge, in one made the lowest empty state another band's, and moved the d states' centre up by up to 0.4 eV and the anion's p down by up to 0.6 in the five where those were compared, while another choice of orbitals often changes a share by 10 to 60% of itself."}, "notes": ["Our DFT code projects the states on free atoms' orbitals, made orthogonal by Löwdin's method, and our own script averages over energy, so counts and shares are approximate.", "A shell's centre is the mean energy of the middle 80% of its filled states, over all its element's atoms, and its marks are the means around their 10% and 90% points. Its count includes its share of the bonds, so a formally empty shell has one too.", "What a shell has below the lowest energy that is counted, as in the 2s bands of N, O and F, is left out, so its count can be short.", "Energies are from the Fermi level, and states are counted down to −12 eV. A shell may have gaps between its marks, so its centre is a mean and needn't be a level. Weight in a distant band can pull a mark far out, and the centre too.", "The U lowers the filled states of the shell that it acts on and raises the empty ones, so these figures depend on its size.", "Densities of states are of both spins, and are converged to about 5%, except beside narrow peaks and in dips. Those at the Fermi level are averaged over about 0.1 eV, so beside a steep edge they take in its tail.", "The rest of the states lies in shells that aren't named, such as most elements' outer s, or in no orbital, as between the atoms. Most metals' empty p shells aren't projected on, so their neighbours' counts and shares take in part of that weight.", "The empty d shell of Sr is projected on for the shares, and not for the counts.", "The d shell of Sr is wide enough to take in part of the neighbours' states, so its weight at the Fermi level can be too high.", "These states are calculated without spin–orbit coupling, which would split Hf 5d.", "The remaining notes are on the crystal's structure and ground state.", "r²SCAN+U can choose the wrong magnetic order, or give one to a crystal that really has none."], "caution": "The crystal's structure or ground state is in some doubt; see the notes after the results.", "values": {"filled_shells": {"Co 3d": {"electrons_per_atom": 6.7, "centre_eV": -5.45, "lower_mark_eV": -7.2, "upper_mark_eV": -2.1}, "Hf 5d": {"electrons_per_atom": 1.8, "centre_eV": -3.81, "lower_mark_eV": -5.1, "upper_mark_eV": -2.3}, "O 2p": {"electrons_per_atom": 5.1, "centre_eV": -2.61, "lower_mark_eV": -5.0, "upper_mark_eV": -0.9}}, "states_at_the_fermi_level_per_eV_per_atom": 0.075, "mean_states_per_eV_per_atom_in_ranges_from_the_fermi_level": {"−1.5 to 0 eV": 0.6, "−0.3 to 0 eV": 0.069, "0 to 0.3 eV": 0.08, "0 to 1.5 eV": 0.23}, "shares_at_the_fermi_level_percent": {"O 2p": 73, "Co 3d": 20, "Hf 5d": 2, "the rest": 5}, "states_at_the_fermi_level_per_eV_per_atom_of_its_element": {"Sr 4d": 0.001, "Co 3d": 0.15, "Hf 5d": 0.013, "O 2p": 0.092}}, "structure": {"cell": {"a": 4.053, "c": 7.739}, "sites": [["Sr", "2g", 0, 0, 0.2263], ["Co", "1c", 0.5, 0.5, 0], ["Hf", "1d", 0.5, 0.5, 0.5], ["O", "2e", 0, 0.5, 0.5], ["O", "2f", 0, 0.5, 0], ["O", "2h", 0.5, 0.5, 0.2326]], "relaxed_in": "r²SCAN+U (U = 2.3 eV on Co)", "starting_structure": "a calculated one from the Alexandria database"}, "ground_state": {"method": "r²SCAN+U", "program": "our DFT code", "energy_above_hull_meV_per_atom": 73, "magnetic_order": "ferromagnetic"}, "notes_on_the_results": {"notes": ["Within 1.5 eV of the Fermi level the density of states, per eV and atom and averaged over about 0.1 eV, is highest (1.11) at −1.35 eV. It stays above half of that from −2.23 to −0.68 eV, which reaches beyond those 1.5 eV. Within 1.5 eV of the Fermi level it is lowest (0.068) at −0.25 eV.", "The remaining notes are on the crystal's structure and ground state.", "Another structure of this formula, one from the Materials Project in space group Fm-3m, lies 32 meV per atom below the crystal.", "The Co ions lie on a symmetry axis and, by a rough count from the net moment, may have their d level partly filled, and no run started from a Jahn–Teller distortion that alternates from ion to ion. So r²SCAN+U could have missed a gap that needs such a distortion, or an order of the orbitals or charges.", "The electrons with a U may settle in several states, and this is the lowest that a search found in this cell.", "The crystal comes out as a metal with its U, which suits insulators: a U favours moments, and an order of charges or orbitals that would open a gap can be missed."]}, "run_times": {"this_property": ["Our DFT code, r²SCAN+U single point with density of states, 2 runs (10 atoms, 405 k-points, 2,304-point k-mesh for the density of states, spin-polarised): 32 to 33 s each on 16 vCPUs (AMD EPYC).", "Of these, the runs added for the analysis of the shells (methods run: r²SCAN+U) used 8.8 vCPU-minutes.", "Of these, the runs added for the analysis of the Fermi level (methods run: r²SCAN+U) used 8.5 vCPU-minutes.", "A calculation may also rest on runs that weren't added for it."]}}